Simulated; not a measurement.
{"formula": "In14SnSb", "space_group": "Amm2", "property": "Bader charges", "method": {"name": "r²SCAN, with Bader's analysis of the density", "program": "our DFT code", "known_error": "In our tests on over 100 crystals, our DFT code's and VASP's mean charges of an element differed by 0.01 e in the median, and by about 0.3 e at most, in perchlorates, where our DFT code's match a calculation with all the electrons."}, "notes": ["Sites are numbered by element in the order of the structure's list, and are given only where an element's atoms differ by 0.05 e or more.", "A Bader charge is not an oxidation state: in a salt it's usually smaller, and in an alloy it also counts how the atoms share the space.", "Our own script averages the atoms' charges, and gives any maximum of the density on a bond between two like atoms of a non-metal or metalloid to those atoms.", "Electrons between the atoms, as in an electride, count as an atom's unless the density has a maximum there.", "The values leave out spin–orbit coupling.", "The remaining notes are on the crystal's structure and ground state.", "r²SCAN puts grey tin, the reference for Sn, about 0.1 eV per atom too far below white tin, the metal (against the real difference in Mehl et al., arXiv:2010.07168). So a metal's formation energy can be about 0.1 eV too high for each Sn atom, as our fit to measured intermetallics also finds, with a wide scatter. That changes its energy above the hull only where elemental Sn is a competing phase."], "caution": "The crystal's structure or ground state is in some doubt; see the notes after the results.", "values": {"mean_charges_e": {"In": 0.04, "Sn": -0.04, "Sb": -0.5}, "charges_of_unlike_sites_e": {"In1": -0.03, "In2": -0.04, "In3": 0.09, "In4": 0.03, "In5": 0.02, "In6": 0.16, "In7": 0.0}, "mean_basin_volumes_Å3": {"In": 26.5, "Sn": 28.8, "Sb": 32.3}}, "structure": {"cell": {"a": 11.841, "b": 6.43, "c": 11.34}, "sites": [["In", "2a", 0, 0, 0], ["In", "2a", 0, 0, 0.5025], ["In", "4c", 0.2466, 0, 0.2556], ["In", "4c", 0.2458, 0, 0.7541], ["In", "4d", 0, 0.2503, 0.7512], ["In", "4e", 0.5, 0.2567, 0.0146], ["In", "8f", 0.2402, 0.2499, 0.5047], ["Sn", "2b", 0.5, 0, 0.7727], ["Sb", "2b", 0.5, 0, 0.2508]], "relaxed_in": "r²SCAN", "starting_structure": "a calculated one from the Alexandria database"}, "ground_state": {"method": "r²SCAN", "program": "our DFT code", "energy_above_hull_meV_per_atom": 60, "magnetic_order": "none"}, "notes_on_the_results": {"notes": ["The remaining notes are on the crystal's structure and ground state.", "The crystal's relaxation moved far from the starting structure."]}, "run_times": {"this_property": ["Our DFT code, r²SCAN single point with Bader charges (16 atoms, 540 k-points): 36 s on 16 vCPUs (AMD EPYC)."]}}